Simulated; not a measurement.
{"formula": "MgHfZr2", "space_group": "R-3m", "property": "electric field gradients and quadrupole couplings", "method": {"name": "r²SCAN", "program": "dft", "known_error": "In our tests on 74 crystals, 83 quadrupole couplings of various elements lay typically 10% from the measured ones, and within 25% four times in five, though small ones can be far off."}, "notes": ["The gradients are for atoms at rest. Vzz is the tensor's principal value of largest size. A coupling is the size of eQVzz/h, for the isotope's tabulated quadrupole moment Q (Stone, IAEA, INDC(NDS)-0833, 2021).", "Spin–orbit coupling is left out, which can move the gradients at and beside Hf. In our tests it moved some heavy elements' by next to nothing, and Bi's in Bi₂Se₃ by over half."], "caution": "Some of these results are doubtful; see the notes after them.", "values": {"sites": {"Mg": {"Vzz_1e21_V_per_m2": -1.69, "asymmetry": 0.0, "Vzz_axis": "along c", "isotope": "25Mg", "quadrupole_coupling_size_MHz": 8.12, "highest_NQR_line_MHz": 2.44}, "Hf": {"Vzz_1e21_V_per_m2": 13.6, "asymmetry": 0.0, "isotope": "177Hf", "quadrupole_coupling_size_MHz": 1109, "highest_NQR_line_MHz": 238}, "Zr": {"Vzz_1e21_V_per_m2": 2.25, "asymmetry": 0.0, "isotope": "91Zr", "quadrupole_coupling_size_MHz": 9.56, "highest_NQR_line_MHz": 2.87}}}, "structure": {"cell": {"a": 3.195, "c": 31.375}, "sites": [["Mg", "3a", 0, 0, 0], ["Hf", "3b", 0, 0, 0.5], ["Zr", "6c", 0, 0, 0.2474]], "relaxed_in": "r²SCAN", "starting_structure": "a calculated one from the Alexandria database"}, "ground_state": {"method": "r²SCAN", "program": "dft", "energy_above_hull_meV_per_atom": 82, "magnetic_order": "none"}, "notes_on_the_results": {"notes": ["At Hf and Zr, a coarser mesh of k-points may change the gradient by up to a quarter, or by 0.04 × 10²¹ V/m² where it is small."]}, "run_times": {"this_property": ["r²SCAN single point with electric field gradients, 2 runs (4 atoms): 12 s (5,292 k-points) and 20 s (11,664 k-points) on 16 vCPUs (Intel Xeon)."]}}